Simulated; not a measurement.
{"formula": "CeRu2B2", "space_group": "Fddd", "property": "magnetic ordering temperature, exchange couplings and magnons", "method": {"name": "r²SCAN linear response, with a classical Monte Carlo", "program": "The DFT code and UppASD 6.0.2"}, "notes": ["The spins are turned slightly, with all the electrons free to relax, and the energy is mapped on E = −Σ J e·e over pairs of unit vectors, so a positive J favours parallel spins.", "The response is on a k-mesh of 400 points, with 212 empty bands and a smearing of 0.1 eV.", "The Curie–Weiss temperature is much rougher than an ordering temperature, and can have the wrong sign where couplings compete.", "The remaining notes are on the crystal's structure and ground state.", "r²SCAN leaves the 4f electron of trivalent Ce at the Fermi level, which can make an insulator a metal. A partly filled 4f shell has several states in r²SCAN, and a calculation can end in one that is up to 0.1 eV per atom above the lowest.", "r²SCAN can give a metal moments that are too large, or that the real one lacks, and can choose the wrong order."], "caution": "Some of these results are doubtful; see the notes after them.", "structure": {"origin_choice": 2, "cell": {"a": 6.52, "b": 8.995, "c": 10.015}, "sites": [["Ce", "8a", 0.125, 0.125, 0.125], ["Ru", "16g", 0.125, 0.125, 0.4876], ["B", "16f", 0.125, 0.4432, 0.125]], "relaxed_in": "r²SCAN", "starting_structure": "a measured one from the Crystallography Open Database"}, "values": {"neel_temperature_K": null}, "ground_state": {"method": "r²SCAN", "program": "dft", "energy_above_hull_meV_per_atom": 0, "magnetic_order": "antiferromagnetic"}, "notes_on_the_results": {"notes": ["Because of the f moments of Ce, none of the figures below is given as a value.", "In this calculation it is a metal. Its spins are Ce 0.56 μB, with what they induce around them. Spin–orbit coupling is left out, and the functional describes the f moments of Ce badly, so what follows may be far from the truth.", "The chief couplings in meV, each with the first atom's number of such neighbours and how their spins lie: Ce–Ce +0.73 (2 at 3.74 Å, half opposed), +0.05 (2 at 3.74 Å, half opposed), +1.06 (1 at 5.55 Å, opposed), +0.48 (1 at 5.55 Å, opposed), −0.21 (2 at 5.55 Å, opposed), +0.66 (1 at 5.94 Å, parallel), +0.38 (2 at 5.94 Å, half opposed), +0.02 (1 at 5.94 Å, opposed), +1.49 (1.5 at 5.97 Å, parallel), +0.07 (2.5 at 5.97 Å, parallel), +0.42 (2 at 6.73 Å, opposed), −0.01 (2 at 6.73 Å, opposed), +0.28 (3 at 8.01 Å, 67% opposed), +0.15 (1 at 8.01 Å, parallel). They are chosen by strength, number and nearness, and the strongest left out is Ce–Ce +0.57 (0.5 at 8.99 Å, parallel), +0.06 (1.5 at 8.99 Å, parallel).", "All of one atom's couplings add up to: Ce +1.41 meV. In such a sum each counts as positive where it favours this order. The model fades them out between 7 and 14 Å, and each sum is of the faded ones, though the chief couplings are given whole. Pairs that the crystal's symmetry relates have different couplings in this order, which no Heisenberg model on a rigid lattice would give. The couplings are therefore averaged, and then add up to: Ce +1.18 meV. In the model, parallel spins lie 3.9 meV per spin below this order, with the structure held.", "Cooled in UppASD, the model ends in another collinear order, 3.9 meV per spin below this order. That gain is 87.0% of the cooled state's energy. In that state the Ce–Ce pairs at 5.55 Å that are opposed in this order have a mean cosine of +1.00, and the Ce–Ce pairs at 6.73 Å that are opposed in this order have a mean cosine of +1.00. That is for the averaged couplings. With those that were calculated, a small turn lowers this order's energy markedly, so a canted state or another order may lie lower.", "In a classical Monte Carlo (UppASD) the cooled state orders at 31 K, against 35 K in mean field. That state isn't the collinear order that was calculated. Couplings from small turns may not hold so far from the calculated order, so they suggest only that turning some spins would lower it. Moments this small change their size as they turn, which the model leaves out, so the temperatures may be wrong by a factor of two or more. The Curie–Weiss temperature is +34 K. In a ferrimagnet the Curie–Weiss temperature describes only the susceptibility far above the transition, and says little about the transition itself.", "The remaining notes are on the crystal's structure and ground state.", "The crystal's relaxation began in space group F222 with 10 atoms in the primitive cell, and ended within 0.03 Å of the higher symmetry of space group Fddd."]}, "run_times": {"this_property": ["r²SCAN single point (20 atoms, 48 k-points, spin-polarised, light settings): 3.6 min on 16 vCPUs (AMD EPYC).", "r²SCAN single point with exchange couplings (20 atoms, 400 k-points, spin-polarised): 67 min on 32 vCPUs (AMD EPYC).", "UppASD, classical Heisenberg Monte Carlo temperature scan with the model's ground state (4 spins and 296 couplings per cell, supercells of some thousands of spins): 84 s on 16 vCPUs (AMD EPYC).", "Together these used 37 vCPU-hours."]}}